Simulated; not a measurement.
{"material": "monolayer phosphorene on NiSi₂(111)", "family": "contacts to monolayer semiconductors", "design": {"channel": "phosphorene", "contact": "NiSi2", "face": null}, "system": "monolayer phosphorene on NiSi₂(111)", "channel": "phosphorene", "contact": "NiSi₂", "contact_structure": "fluorite", "contact_face": "(111)", "method": "One unstrained sheet on a slab of the contact, relaxed in r²SCAN+rVV10 by our DFT code, with 0.1 eV of Gaussian smearing, from a structure that the learned potential PET-MAD had chosen and relaxed. The free sheet's HSE06 band edges, with spin–orbit shifts from r²SCAN in VASP, are placed by the electrostatic potential at the sheet's innermost atoms. The values are the cells' weighted mean.", "check_against_measurements": {"summary": "Against published spectra of 18 monolayers on clean conductors (such as those of Bruix et al.), hole barriers were 0.20 eV off (root mean square, and 0.64 at worst), and the change from one channel to another 0.13 eV off, while three monolayer transistors' electron barriers (Xing et al. and Liu et al.) were 0.16 to 0.63 eV under the calculated ones. The change from one contact to another is much less sure: in those spectra it was 0.23 eV off, no better than predicting no change (0.20), and in devices, mostly of thicker flakes that were calculated as one sheet, it was 0.34 eV off against 0.42, a gain that rests on one laboratory's series, with only 5 of 14 large calculated changes measured at half their size or more. One more measured contact gave no result, as its relaxation didn't settle. A later comparison, with one spectrum each of MoSSe, WSSe, PtTe₂, phosphorene, arsenene and PbI₂ (such as that of Sakano et al.), was worse: their hole barriers were 0.38 eV off (0.73 for phosphorene), and a change of channel 0.41 eV, against 0.73 for predicting none. Beyond those, only the dichalcogenides of Mo and W, PtSe₂, InSe and GaSe were compared. The other properties, the metallic compounds and most of the other contacts weren't.", "properties": {"electron barrier": {"bar": "missed, with an error of 0.23 eV in a change of contact in spectra, against 0.20 for predicting no change, though it met the bar in devices and, over all the spectra, for a change of channel", "least_change_taken_as_resolved": "0.45 eV"}, "hole barrier": {"bar": "missed, with an error of 0.23 eV in a change of contact in spectra, against 0.20 for predicting no change, though it met the bar in devices and, over all the spectra, for a change of channel", "least_change_taken_as_resolved": "0.45 eV"}}, "failed": {"a barrier's change between two contacts, against spectra": "an error in a change of 0.23 eV, against a bar of 0.40 and 0.20 for predicting no change, though it beat that against devices"}}, "limits": "This is an ideal, clean and static contact to an undoped sheet, unlike a metal that is evaporated straight onto one. The free sheet's edges are moved rigidly, which leaves out the contact's screening of the gap and the mixing of their states. Barriers read from transistors can be far lower. Only pure Fe, Co and Ni have spin, and no charge density wave is looked for, though a contact's free top layer can relax into one. The sheet can shift one thin slab's work function by up to about 0.3 eV.", "caution": "Some of these results are doubtful; see the notes after them.", "definitions": "The electron barrier is the sheet's conduction edge less the Fermi level, and the hole barrier the Fermi level less its valence edge. The spacing is between the two facing planes of atoms. The work of separation parts the two without letting either relax.", "free_sheet": {"structure": "black phosphorus", "lattice_A": [3.287, 4.587], "ionisation_energy_eV": 5.432, "electron_affinity_eV": 3.915}, "values": {"electron_barrier_eV": 0.444, "hole_barrier_eV": 1.073, "work_function_of_slab_underside_eV": 4.569, "vacuum_level_change_on_adding_sheet_eV": -0.015, "rigid_work_of_separation_J_per_m2": 0.744, "spacing_between_outer_planes_A": 2.546}, "cells": [{"contact_thickness": "9 planes", "contact_strains": [-0.0016, -0.0347], "area_A2": 60.3, "weight": 0.5, "values": {"electron_barrier_eV": 0.448, "hole_barrier_eV": 1.07, "work_function_of_slab_underside_eV": 4.574, "vacuum_level_change_on_adding_sheet_eV": -0.021, "rigid_work_of_separation_J_per_m2": 0.749, "spacing_between_outer_planes_A": 2.549}, "largest_force_eV_per_A": 0.026, "structure_from_learned_potential": {"cell_A": [[-6.573, 0.0, 0.0], [-3.287, -9.173, 0.0], [0.0, 0.0, 26.658]], "symbols": ["P", "P", "P", "P", "P", "P", "P", "P", "P", "P", "P", "P", "P", "P", "P", "P", "Si", "Si", "Si", "Si", "Si", "Ni", "Ni", "Ni", "Ni", "Ni", "Si", "Si", "Si", "Si", "Si", "Si", "Si", "Si", "Si", "Si", "Ni", "Ni", "Ni", "Ni", "Ni", "Si", "Si", "Si", "Si", "Si", "Si", "Si", "Si", "Si", "Si", "Ni", "Ni", "Ni", "Ni", "Ni", "Si", "Si", "Si", "Si", "Si"], "positions_A": [[-12.406, -10.664, 19.419], [-10.796, -9.198, 19.392], [-10.718, -8.455, 17.214], [-12.478, -7.051, 17.212], [-9.159, -10.658, 19.624], [-7.465, -9.212, 19.658], [-7.542, -8.496, 17.531], [-9.119, -6.925, 17.362], [-9.14, -6.108, 19.479], [-7.5, -4.662, 19.399], [-7.406, -3.693, 17.22], [-9.216, -2.348, 17.244], [-5.86, -6.06, 19.466], [-4.208, -4.63, 19.582], [-4.246, -3.869, 17.47], [-5.773, -2.239, 17.512], [-6.614, -3.68, 14.856], [-3.218, -1.848, 14.886], [-0.02, -0.003, 14.873], [-6.509, -7.298, 14.852], [-3.218, -5.542, 14.875], [-4.369, -7.327, 13.974], [-7.664, -5.522, 13.976], [-4.387, -3.671, 14.051], [-1.092, -1.829, 13.983], [-7.664, -9.18, 14.065], [-5.49, -5.493, 13.28], [-2.221, -3.676, 13.295], [-5.494, -1.836, 13.281], [-2.215, 0.009, 13.298], [-8.784, -7.357, 13.278], [-1.096, -1.835, 11.723], [-4.382, 0.0, 11.723], [-4.382, -7.338, 11.723], [-7.669, -5.504, 11.723], [-4.382, -3.669, 11.723], [-5.478, -5.504, 10.911], [-2.191, -3.669, 10.911], [-5.478, -1.835, 10.911], [-2.191, 0.0, 10.911], [-8.764, -7.338, 10.911], [-6.573, -3.669, 10.101], [-3.287, -1.835, 10.101], [0.0, 0.0, 10.101], [-6.573, -7.338, 10.101], [-3.287, -5.504, 10.101], [-2.191, 0.0, 8.547], [-8.764, -7.338, 8.547], [-5.478, -5.504, 8.547], [-2.191, -3.669, 8.547], [-5.478, -1.835, 8.547], [-6.573, -3.669, 7.784], [-3.287, -1.835, 7.784], [0.0, 0.0, 7.784], [-6.573, -7.338, 7.784], [-3.287, -5.504, 7.784], [-1.096, -1.835, 7.0], [-4.382, 0.0, 7.0], [-4.382, -7.338, 7.0], [-7.669, -5.504, 7.0], [-4.382, -3.669, 7.0]]}, "structure_after_dft": {"cell_A": [[-6.573, 0.0, 0.0], [-3.287, -9.173, 0.0], [0.0, 0.0, 26.658]], "symbols": ["P", "P", "P", "P", "P", "P", "P", "P", "P", "P", "P", "P", "P", "P", "P", "P", "Si", "Si", "Si", "Si", "Si", "Ni", "Ni", "Ni", "Ni", "Ni", "Si", "Si", "Si", "Si", "Si", "Si", "Si", "Si", "Si", "Si", "Ni", "Ni", "Ni", "Ni", "Ni", "Si", "Si", "Si", "Si", "Si", "Si", "Si", "Si", "Si", "Si", "Ni", "Ni", "Ni", "Ni", "Ni", "Si", "Si", "Si", "Si", "Si"], "positions_A": [[-12.419, -10.657, 19.468], [-10.801, -9.19, 19.418], [-10.725, -8.474, 17.238], [-12.469, -7.048, 17.183], [-9.156, -10.652, 19.572], [-7.478, -9.195, 19.623], [-7.54, -8.488, 17.48], [-9.117, -6.912, 17.389], [-9.14, -6.078, 19.505], [-7.486, -4.63, 19.47], [-7.423, -3.741, 17.262], [-9.194, -2.328, 17.288], [-5.85, -6.018, 19.557], [-4.189, -4.575, 19.606], [-4.242, -3.858, 17.477], [-5.79, -2.265, 17.444], [-6.563, -3.674, 14.797], [-3.205, -1.834, 14.817], [0.009, 0.003, 14.816], [-6.478, -7.306, 14.801], [-3.208, -5.522, 14.746], [-4.333, -7.329, 13.953], [-7.631, -5.513, 13.963], [-4.352, -3.663, 14.019], [-1.064, -1.824, 13.981], [-7.639, -9.175, 14.05], [-5.463, -5.495, 13.275], [-2.182, -3.666, 13.273], [-5.471, -1.833, 13.271], [-2.188, 0.01, 13.286], [-8.747, -7.354, 13.261], [-1.096, -1.835, 11.718], [-4.382, 0.0, 11.718], [-4.382, -7.338, 11.718], [-7.669, -5.504, 11.718], [-4.382, -3.669, 11.718], [-5.478, -5.504, 10.894], [-2.191, -3.669, 10.894], [-5.478, -1.835, 10.894], [-2.191, 0.0, 10.894], [-8.764, -7.338, 10.894], [-6.573, -3.669, 10.1], [-3.287, -1.835, 10.1], [0.0, 0.0, 10.1], [-6.573, -7.338, 10.1], [-3.287, -5.504, 10.1], [-2.191, 0.0, 8.546], [-8.764, -7.338, 8.546], [-5.478, -5.504, 8.546], [-2.191, -3.669, 8.546], [-5.478, -1.835, 8.546], [-6.573, -3.669, 7.804], [-3.287, -1.835, 7.804], [0.0, 0.0, 7.804], [-6.573, -7.338, 7.804], [-3.287, -5.504, 7.804], [-1.096, -1.835, 7.079], [-4.382, 0.0, 7.079], [-4.382, -7.338, 7.079], [-7.669, -5.504, 7.079], [-4.382, -3.669, 7.079]]}}, {"contact_thickness": "12 planes", "contact_strains": [-0.0016, -0.0347], "area_A2": 60.3, "weight": 0.5, "values": {"electron_barrier_eV": 0.441, "hole_barrier_eV": 1.076, "work_function_of_slab_underside_eV": 4.564, "vacuum_level_change_on_adding_sheet_eV": -0.009, "rigid_work_of_separation_J_per_m2": 0.74, "spacing_between_outer_planes_A": 2.542}, "largest_force_eV_per_A": 0.036, "structure_from_learned_potential": {"cell_A": [[-6.573, 0.0, 0.0], [-3.287, -9.173, 0.0], [0.0, 0.0, 29.805]], "symbols": ["P", "P", "P", "P", "P", "P", "P", "P", "P", "P", "P", "P", "P", "P", "P", "P", "Si", "Si", "Si", "Si", "Si", "Ni", "Ni", "Ni", "Ni", "Ni", "Si", "Si", "Si", "Si", "Si", "Si", "Si", "Si", "Si", "Si", "Ni", "Ni", "Ni", "Ni", "Ni", "Si", "Si", "Si", "Si", "Si", "Si", "Si", "Si", "Si", "Si", "Ni", "Ni", "Ni", "Ni", "Ni", "Si", "Si", "Si", "Si", "Si", "Si", "Si", "Si", "Si", "Si", "Ni", "Ni", "Ni", "Ni", "Ni", "Si", "Si", "Si", "Si", "Si"], "positions_A": [[-12.433, -13.4, 22.612], [-10.781, -11.97, 22.729], [-10.82, -11.209, 20.617], [-12.348, -9.58, 20.658], [-9.14, -13.447, 22.626], [-7.5, -12.002, 22.547], [-7.406, -11.036, 20.367], [-9.216, -9.69, 20.392], [-9.116, -8.829, 22.565], [-7.508, -7.363, 22.535], [-7.43, -6.618, 20.359], [-9.192, -5.214, 20.36], [-5.872, -8.822, 22.769], [-4.176, -7.378, 22.805], [-4.255, -6.662, 20.678], [-5.831, -5.09, 20.509], [-6.508, -3.707, 18.019], [-3.33, -1.845, 18.001], [0.068, -0.013, 18.033], [-6.594, -7.343, 18.017], [-3.223, -5.465, 17.998], [-4.379, -7.347, 17.205], [-7.658, -5.494, 17.114], [-4.378, -3.688, 17.117], [-1.103, -1.835, 17.19], [-7.668, -9.168, 17.123], [-5.498, -5.524, 16.422], [-2.204, -3.658, 16.424], [-5.51, -1.843, 16.44], [-2.21, -0.001, 16.423], [-8.79, -7.33, 16.441], [-1.096, -1.835, 14.871], [-4.382, 0.0, 14.871], [-4.382, -7.338, 14.871], [-7.669, -5.504, 14.871], [-4.382, -3.669, 14.871], [-5.478, -5.504, 14.042], [-2.191, -3.669, 14.042], [-5.478, -1.835, 14.042], [-2.191, 0.0, 14.042], [-8.764, -7.338, 14.042], [-6.573, -3.669, 13.256], [-3.287, -1.835, 13.256], [0.0, 0.0, 13.256], [-6.573, -7.338, 13.256], [-3.287, -5.504, 13.256], [-2.191, 0.0, 11.718], [-8.764, -7.338, 11.718], [-5.478, -5.504, 11.718], [-2.191, -3.669, 11.718], [-5.478, -1.835, 11.718], [-6.573, -3.669, 10.927], [-3.287, -1.835, 10.927], [0.0, 0.0, 10.927], [-6.573, -7.338, 10.927], [-3.287, -5.504, 10.927], [-1.096, -1.835, 10.096], [-4.382, 0.0, 10.096], [-4.382, -7.338, 10.096], [-7.669, -5.504, 10.096], [-4.382, -3.669, 10.096], [-6.573, -7.338, 8.55], [-3.287, -5.504, 8.55], [-6.573, -3.669, 8.55], [-3.287, -1.835, 8.55], [0.0, 0.0, 8.55], [-1.096, -1.835, 7.792], [-4.382, 0.0, 7.792], [-4.382, -7.338, 7.792], [-7.669, -5.504, 7.792], [-4.382, -3.669, 7.792], [-2.191, 0.0, 7.0], [-8.764, -7.338, 7.0], [-5.478, -5.504, 7.0], [-2.191, -3.669, 7.0], [-5.478, -1.835, 7.0]]}, "structure_after_dft": {"cell_A": [[-6.573, 0.0, 0.0], [-3.287, -9.173, 0.0], [0.0, 0.0, 29.805]], "symbols": ["P", "P", "P", "P", "P", "P", "P", "P", "P", "P", "P", "P", "P", "P", "P", "P", "Si", "Si", "Si", "Si", "Si", "Ni", "Ni", "Ni", "Ni", "Ni", "Si", "Si", "Si", "Si", "Si", "Si", "Si", "Si", "Si", "Si", "Ni", "Ni", "Ni", "Ni", "Ni", "Si", "Si", "Si", "Si", "Si", "Si", "Si", "Si", "Si", "Si", "Ni", "Ni", "Ni", "Ni", "Ni", "Si", "Si", "Si", "Si", "Si", "Si", "Si", "Si", "Si", "Si", "Ni", "Ni", "Ni", "Ni", "Ni", "Si", "Si", "Si", "Si", "Si"], "positions_A": [[-12.43, -13.368, 22.704], [-10.77, -11.925, 22.747], [-10.82, -11.205, 20.615], [-12.369, -9.61, 20.59], [-9.146, -13.423, 22.656], [-7.494, -11.976, 22.628], [-7.424, -11.095, 20.412], [-9.195, -9.68, 20.432], [-9.136, -8.824, 22.61], [-7.518, -7.361, 22.563], [-7.442, -6.64, 20.389], [-9.184, -5.206, 20.351], [-5.872, -8.821, 22.716], [-4.195, -7.365, 22.768], [-4.251, -6.658, 20.628], [-5.832, -5.084, 20.536], [-6.49, -3.686, 17.921], [-3.274, -1.837, 17.951], [0.081, -0.004, 17.97], [-6.564, -7.334, 17.969], [-3.191, -5.469, 17.952], [-4.358, -7.341, 17.194], [-7.626, -5.49, 17.096], [-4.352, -3.676, 17.108], [-1.073, -1.826, 17.158], [-7.645, -9.158, 17.124], [-5.47, -5.517, 16.414], [-2.187, -3.658, 16.427], [-5.478, -1.83, 16.426], [-2.194, 0.003, 16.42], [-8.771, -7.323, 16.437], [-1.096, -1.835, 14.868], [-4.382, 0.0, 14.868], [-4.382, -7.338, 14.868], [-7.669, -5.504, 14.868], [-4.382, -3.669, 14.868], [-5.478, -5.504, 14.036], [-2.191, -3.669, 14.036], [-5.478, -1.835, 14.036], [-2.191, 0.0, 14.036], [-8.764, -7.338, 14.036], [-6.573, -3.669, 13.24], [-3.287, -1.835, 13.24], [0.0, 0.0, 13.24], [-6.573, -7.338, 13.24], [-3.287, -5.504, 13.24], [-2.191, 0.0, 11.72], [-8.764, -7.338, 11.72], [-5.478, -5.504, 11.72], [-2.191, -3.669, 11.72], [-5.478, -1.835, 11.72], [-6.573, -3.669, 10.909], [-3.287, -1.835, 10.909], [0.0, 0.0, 10.909], [-6.573, -7.338, 10.909], [-3.287, -5.504, 10.909], [-1.096, -1.835, 10.094], [-4.382, 0.0, 10.094], [-4.382, -7.338, 10.094], [-7.669, -5.504, 10.094], [-4.382, -3.669, 10.094], [-6.573, -7.338, 8.542], [-3.287, -5.504, 8.542], [-6.573, -3.669, 8.542], [-3.287, -1.835, 8.542], [0.0, 0.0, 8.542], [-1.096, -1.835, 7.813], [-4.382, 0.0, 7.813], [-4.382, -7.338, 7.813], [-7.669, -5.504, 7.813], [-4.382, -3.669, 7.813], [-2.191, 0.0, 7.064], [-8.764, -7.338, 7.064], [-5.478, -5.504, 7.064], [-2.191, -3.669, 7.064], [-5.478, -1.835, 7.064]]}}], "notes_on_the_results": {"notes": ["a bond in the sheet has changed by over 10%, so the barriers only say where the free sheet's edges would lie"]}, "run_times": ["starting structure from the learned potential PET-MAD, 2 runs (61 to 76 atoms): 46 to 82 s each on 16 vCPUs (AMD EPYC).", "r²SCAN+rVV10 relaxation in our DFT code, 2 runs (61 to 76 atoms): 163 to 203 s each on 16 vCPUs (AMD EPYC).", "r²SCAN+rVV10 single point in our DFT code (61 atoms): 108 s on 16 vCPUs (Intel Xeon).", "r²SCAN+rVV10 single points on the whole and its two parts in our DFT code, 2 runs (61 to 76 atoms): 71 to 109 s each on 16 vCPUs (AMD EPYC).", "r²SCAN+rVV10 single point in our DFT code (76 atoms): 99 s on 60 vCPUs (AMD EPYC)."]}